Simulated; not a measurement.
{"formula": "CaY12Ni6", "space_group": "Im-3", "property": "a calculation that gave no result", "of": {"calculation": "magnetocrystalline anisotropy", "settings": {"functional": "r2SCAN", "self-consistent": false}}, "method": {"name": "magnetocrystalline anisotropy, for the crystal as relaxed in r²SCAN", "program": "dft"}, "caution": "The crystal's structure or ground state is in some doubt; see the notes after the results.", "structure": {"cell": {"a": 9.943}, "sites": [["Ca", "2a", 0, 0, 0], ["Y", "24g", 0, 0.1868, 0.3154], ["Ni", "12e", 0.1208, 0, 0.5]], "relaxed_in": "r²SCAN", "starting_structure": "a calculated one from the Alexandria database"}, "ground_state": {"method": "r²SCAN", "program": "dft", "energy_above_hull_meV_per_atom": 54, "magnetic_order": "ferromagnetic"}, "notes_on_the_results": {"notes": ["No orbital moments are given, since the spins' response to spin–orbit coupling could not be solved. By its cubic symmetry the crystal has no anisotropy of second order.", "The remaining notes are on the crystal's structure and ground state.", "DFT often gives a metal weak moments that the real one lacks, so this one's may not be real."]}, "run_times": {"this_calculation": ["r²SCAN single point with force-theorem magnetic anisotropy, stopped by an error (19 atoms, 5×5×5 k-mesh, spin-polarised): 56 s on 16 vCPUs (Intel Xeon)."]}}